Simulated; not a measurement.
{"formula": "BiP3O9", "space_group": "P2_1/c", "property": "lattice thermal conductivity", "of": {"temperature_K": 300}, "method": {"name": "the phonons' Boltzmann equation with three-phonon, four-phonon and isotope scattering, and wave-like tunnelling between branches, on forces from r²SCAN", "program": "The DFT code, and phono3py 4.13, with our own scripts for the force constants, the four-phonon rates and the isotopes' scattering", "known_error": "In our test of r²SCAN near 300 K on 44 crystals that are bonded in three dimensions, it lay typically 13% above single crystals' measured values and 50% above polycrystals', and one in ten was off by a factor of 2. Our first tests had four-phonon rates from the quartic constants alone. With this record's method, on r²SCAN's or r²SCAN+rVV10's forces from the DFT code, 68 crystals' conductivities near 300 K lay a median of 12% above their measured values, and missed them by a factor of 1.3 on average. Most of those have no molecular ion."}, "notes": ["The conductivity is a mean over directions, for the perfect lattice as it is at 0 K, whether or not that survives to this temperature.", "The force constants were fitted to the forces in 70 randomly displaced supercells, with Born charges found by perturbation theory with r²SCAN.", "The strongest bonds set the cubic forces' share, which says little of a loosely held atom.", "The carriers' medians are weighted by the heat that each mode carries, and that of the free path needn't be the product of the other two. These medians follow whichever modes still carry the heat, so more scattering can raise them.", "Branches are counted from the lowest at each wavevector.", "The phonons' mesh has 75 wavevectors, and a listed mode's share of the heat is that of all its equivalent wavevectors together. The modes nearest Γ also stand for the longer waves that the mesh misses, so their shares, and those of the lowest frequencies, depend on the mesh.", "Tunnelling between branches is in the conductivity, and is left out of the shares of the heat and of the medians.", "Wavevectors q are in the reciprocal axes of the conventional cell.", "The vibrations are calculated without spin–orbit coupling, which can shift them with such heavy atoms.", "The remaining notes are on the crystal's structure and ground state.", "With spin–orbit coupling a gap in r²SCAN is usually too narrow, so it needn't be nearer the real one than the gap without."], "caution": "Some of these results are doubtful; see the notes after them.", "values": {"conductivity_W_per_m_K": null, "conductivity_by_axis_W_per_m_K": {"a": null, "b": null, "c": 1.4}, "principal_conductivities_W_per_m_K": null, "isotopically_pure_conductivity_W_per_m_K": null, "conductivity_in_100_nm_grains_W_per_m_K": 1.3, "conductivity_by_axis_within_one_100_nm_grain_W_per_m_K": {"a": null, "b": null, "c": 1.1}, "frequency_below_which_heat_is_carried_in_100_nm_grains_cm-1": {"50%": 52, "90%": 338}, "percent_of_heat_by_the_lowest_three_branches_in_100_nm_grains": 51, "lattice_thermal_diffusivity_mm2_per_s": null, "isochoric_heat_capacity_MJ_per_m3_K": 2.01, "heat_carriers": null, "frequency_below_which_heat_is_carried_cm-1": {"50%": 46, "90%": 277}, "percent_of_heat_by_frequency_cm-1": {"0 to 50": 54, "50 to 100": 28, "100 to 150": 3, "150 to 200": 2, "200 to 250": 2, "250 to 300": 2, "300 to 350": 1, "350 to 400": 1, "400 to 450": 1, "450 to 500": 1, "over 500": 5}, "percent_of_heat_by_branch": {"1": 30, "2": 18, "3": 10, "4": 6, "5": 7, "6": 3, "7 to 156": 26}, "modes_that_carry_the_most_heat": [{"branch": 1, "at": "q = (0, 1/5, 0)", "equivalent_wavevectors": 2, "frequency_cm-1": 19, "speed_km_per_s": 2.2, "lifetime_ps": 35, "percent_of_heat": 4.4}, {"branch": 1, "at": "q = (0, 0, 1/3)", "equivalent_wavevectors": 2, "frequency_cm-1": 14, "speed_km_per_s": 1.8, "lifetime_ps": 58, "percent_of_heat": 3.8}, {"branch": 1, "at": "q = (0, 1/5, 1/3)", "equivalent_wavevectors": 4, "frequency_cm-1": 23, "speed_km_per_s": 2.0, "lifetime_ps": 22, "percent_of_heat": 3.5}, {"branch": 1, "at": "q = (1/5, 0, 0)", "equivalent_wavevectors": 2, "frequency_cm-1": 16, "speed_km_per_s": 2.0, "lifetime_ps": 32, "percent_of_heat": 3.1}, {"branch": 2, "at": "q = (0, 0, 1/3)", "equivalent_wavevectors": 2, "frequency_cm-1": 19, "speed_km_per_s": 2.2, "lifetime_ps": 27, "percent_of_heat": 2.8}, {"branch": 2, "at": "q = (1/5, 0, 0)", "equivalent_wavevectors": 2, "frequency_cm-1": 16, "speed_km_per_s": 1.8, "lifetime_ps": 35, "percent_of_heat": 2.7}, {"branch": 2, "at": "q = (0, 1/5, 0)", "equivalent_wavevectors": 2, "frequency_cm-1": 26, "speed_km_per_s": 2.6, "lifetime_ps": 15, "percent_of_heat": 2.6}, {"branch": 1, "at": "q = (1/5, 1/5, 0)", "equivalent_wavevectors": 4, "frequency_cm-1": 30, "speed_km_per_s": 2.4, "lifetime_ps": 11, "percent_of_heat": 2.6}], "heat_capacity_weighted_anharmonic_linewidth_percent_of_frequency": 2.3, "cubic_forces_at_classical_thermal_displacements_percent_of_harmonic": 13, "four_phonon_percent_of_heat_carrying_phonons_scattering": null, "tunnelling_percent_of_conductivity": null}, "structure": {"cell": {"a": 7.19, "b": 6.946, "c": 13.769, "beta": 93.43}, "sites": [["Bi", "4e", 0.242, 0.1366, 0.0677], ["P", "4e", 0.234, 0.6859, 0.3637], ["P", "4e", 0.2939, 0.1023, 0.3235], ["P", "4e", 0.2943, 0.6079, 0.1588], ["O", "4e", 0.0869, 0.6113, 0.4273], ["O", "4e", 0.189, 0.5946, 0.8428], ["O", "4e", 0.1978, 0.5866, 0.2602], ["O", "4e", 0.207, 0.0343, 0.5886], ["O", "4e", 0.2162, 0.1786, 0.228], ["O", "4e", 0.2838, 0.2312, 0.4083], ["O", "4e", 0.2981, 0.6863, 0.6307], ["O", "4e", 0.4299, 0.6596, 0.4032], ["O", "4e", 0.4991, 0.5302, 0.1898]], "relaxed_in": "r²SCAN", "starting_structure": "a measured one from the Crystallography Open Database"}, "ground_state": {"method": "r²SCAN", "program": "dft", "energy_above_hull_meV_per_atom": 0, "magnetic_order": "none"}, "notes_on_the_results": {"notes": ["The isotopes' scattering is by Tamura's formula, with each atom's density of modes from our own sum over 6,410 wavevectors, in place of phono3py's widths.", "The four-phonon rates are our own sum of the golden rule. Beside the quartic constants, their amplitude has the cubic ones in second order, which cancel much of the quartic term where stiff bonds swing.", "Resonances, which the three-phonon rates already count, are subtracted from the four-phonon ones, and a rate that then falls below zero is set to zero.", "The values along a and b aren't settled, since in the relaxation-time approximation they change by up to 37% between a coarser mesh of phonons and this one. That goes for the principal values too.", "The bulk crystal's mean conductivity isn't settled, since in the relaxation-time approximation it changes by 21% between a coarser mesh of phonons and this one. That goes for the figures that rest on it too, and the value in grains and the shares of the heat are only rough.", "The values by direction may not be converged, since the mesh of phonons has only 75 wavevectors.", "The conductivity would be 6% higher without four-phonon scattering, and 1% lower in the relaxation-time approximation.", "Our own correction for the longest sound waves, which phono3py's mesh samples poorly, gives 16% of the conductivity.", "The grains' walls are taken to scatter every phonon. The conductivity in grains includes 0.27 W/(m K) of tunnelling, which was calculated again with the walls' scattering added to the modes' widths. The values by axis within one grain include tunnelling.", "Tunnelling isn't calculated again for the mean values without four-phonon scattering and with one isotope of each element, but is held at 0.27 W/(m K).", "By the fitted force constants, the lowest optical mode at Γ is 35 cm⁻¹, moving the atoms mostly along a, with 39% of its kinetic energy on Bi, 37% on O and 24% on P; and the lowest mode of the waves that double the cell, at q = (0, 0, 1/2), is 21 cm⁻¹, moving the atoms mostly along a, with 46% of its kinetic energy on Bi, 33% on O and 21% on P. Under 40 cm⁻¹ the fit can be off by tens of cm⁻¹, and can hide a weak instability. A mode can be low because its atoms are heavy, so these shares needn't show which atom is held most loosely.", "A separate calculation of its harmonic spectrum, by frozen waves, found no imaginary mode at its own wavevectors.", "The remaining notes are on the crystal's structure and ground state.", "The ground state's band edges weren't searched for again with spin–orbit coupling, so its gap with that may be too wide.", "Without spin–orbit coupling, a wide gap in r²SCAN of an oxide of Bi is typically within about 10% of the measured edge of absorption."]}, "run_times": {"this_property": ["Drawing of randomly displaced supercells: 10 s on 4 vCPUs (AMD EPYC).", "r²SCAN single point, 74 runs: from 10 s (156 atoms, 2 k-points) to 99 s (260 atoms, 6 k-points) on 16 vCPUs, summing to 37 min.", "r²SCAN DFPT permittivity and Born charges with their ground state (52 atoms, 18 k-points, further k-points of its own for the field's response): 31 s on 16 vCPUs (AMD EPYC).", "phono3py and our own script, phonon Boltzmann transport with three-phonon scattering and randomly sampled four-phonon processes, after a fit of force constants to given forces (52 atoms, 75 three-phonon q-points): 43 min on 16 vCPUs (AMD EPYC).", "Together these used 21 vCPU-hours."]}}